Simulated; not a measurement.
{"formula": "Y6ZnGe2S14", "space_group": "P3", "property": "band gap", "method": {"name": "HSE06, without phonons or spin–orbit coupling, but for the values that name the coupling", "program": "dft", "known_error": "In our tests on 150 semiconductors to which it gave 1 to 4 eV, HSE06 missed the measured gap by 0.3 eV on average, and was up to about 1 eV too narrow in ionic ones."}, "notes": ["HSE06's band edges were sought on its k-mesh, at points where the ground state's bands lie at or near their edges, and where its own levels pointed to a narrower gap. So a place that symmetry doesn't fix is usually taken from those bands, and is only rough.", "Coordinates of k are in the reciprocal axes of the conventional cell."], "structure": {"cell": {"a": 9.746, "c": 5.917}, "sites": [["Y", "3d", 0.1428, 0.3592, 0], ["Y", "3d", 0.3591, 0.2178, 0.5086], ["Zn", "1a", 0, 0, 0.2921], ["Ge", "1b", "1/3", "2/3", 0.4222], ["Ge", "1c", "2/3", "1/3", 0.9335], ["S", "1b", "1/3", "2/3", 0.7943], ["S", "1c", "2/3", "1/3", 0.3043], ["S", "3d", 0.1015, 0.251, 0.5592], ["S", "3d", 0.0963, 0.5727, 0.2647], ["S", "3d", 0.2483, 0.1457, 0.0785], ["S", "3d", 0.5227, 0.0965, 0.7744]], "relaxed_in": "r²SCAN", "starting_structure": "a calculated one from the Materials Project"}, "values": {"band_gap_eV": 3.04, "gap_type": "direct", "valence_top_at": "near k = (0, 0.02, 0.35)", "conduction_bottom_at": "near k = (0, 0.02, 0.35)", "least_direct_gap_eV": 3.04, "band_gap_with_spin_orbit_eV": 3.02}, "ground_state": {"method": "r²SCAN", "program": "dft", "energy_above_hull_meV_per_atom": 11, "band_gap_eV": 2.43, "magnetic_order": "none"}, "notes_on_the_results": {"notes": ["The gap with spin–orbit coupling is HSE06's, less the 0.02 eV that the coupling takes from the gap in r²SCAN on this structure."]}, "run_times": {"this_property": ["HSE06 single point with band energies (23 atoms, 24 k-points, bands at 3 k-points): 77 s on 16 vCPUs (AMD EPYC).", "r²SCAN+SOC single point with band energies (23 atoms, 24 k-points, with a search for the band edges over many further k-points): 92 s on 16 vCPUs (AMD EPYC).", "Together these used 45 vCPU-minutes.", "Of these, the runs added for a study of the band edges with spin–orbit coupling (methods run: r²SCAN+SOC) used 25 vCPU-minutes.", "A calculation may also rest on runs that weren't added for it."]}}